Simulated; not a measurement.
{"material": "amorphous Hf₃₈Al₃₄Si₂₈ oxide", "family": "amorphous high-κ oxides", "design": {"base": "Al", "second": "Hf", "second_percent": 38, "third": "Si", "third_percent": 28, "fourth": null, "fourth_percent": 0, "nitrogen": 0}, "nominal_atomic_percent": {"Al": 12.01, "Hf": 13.43, "O": 64.66, "Si": 9.89}, "method": "One cell of this glass, which learned potentials quenched from the melt and DFT then relaxed. One cell's values scatter about the glass's. Springs kept the hot anions from pairing. So fast a quench leaves more disorder than a real glass has, and the composition may really crystallise or unmix. VASP then calculated the cells in r²SCAN+rVV10 at one k-point, without spin. A cell counts as relaxed if no force is over 0.15 eV/Å. A learned potential proposes how the ions follow a strain or a field, and directions in which it slides are pinned. That can leave one cell's modulus a fifth too high. The moduli are Voigt's averages, an upper bound. Neighbours are counted within 1.32 times the cation's usual distance to its three nearest anions, and their means are over the cations. The mean bond length averages each kind of bond's median. The formation energy is from the elements' crystals and molecules, whose runs had their own cutoff and k-meshes, with no correction. The electrons' responses are plain r²SCAN's. The spectrum is of independent electrons on a finer mesh, with the empty bands raised by HSE06's shift. Tauc's line is fitted where α is 30,000 to 200,000 per cm, and no gap is given where it ends well below the cells' lowest transitions. The index is at 633 nm, from ε∞ in a finite field, with that spectrum's dispersion.", "check_against_measurements": {"summary": "Against measurements on dense films and bulk glasses of oxides and oxynitrides, this method's mean error, and its root-mean-square error in a change, were: density 1% low and 5% (45 cases); Young's modulus 18% low and 21% (29 cases); index 1% high and 3% (34 cases); dielectric constant κ 3% low and 37% (76 cases); Tauc gap 13% low and 23% (31 cases, and 1 with no value). Over amorphous materials of all sorts, they were 1% high and 2% for 50 bond lengths, and 1% high and 13% for 53 coordination numbers. No formation energy or thermal conductivity was compared.", "properties": {"density": {"bar": "met", "least_change_taken_as_resolved": "12%"}, "Young's modulus": {"bar": "missed, with an error in a change of 21% (23% among films), against a bar of 11% and 64% for predicting no change", "least_change_taken_as_resolved": "26%"}, "refractive index": {"bar": "missed, with an error in a change of 4.1% among films, against a bar of 3.5% and 19% for predicting no change", "least_change_taken_as_resolved": "7%"}, "dielectric constant κ": {"bar": "missed, with an error in a change of 37% (45% among films), against a bar of 15% and 90% for predicting no change", "least_change_taken_as_resolved": "57%"}, "Tauc gap": {"bar": "missed, with an error in a change of 23%, against a bar of 9% and 39% for predicting no change", "least_change_taken_as_resolved": "26%"}, "mean bond length": {"bar": "missed, with an error in a change of 2.7% among films, against a bar of 2% and 22% for predicting no change", "least_change_taken_as_resolved": "4%"}, "mean coordination number": {"bar": "missed, with an error in a change of 13% (15% among films), against a bar of 10% and 69% for predicting no change", "least_change_taken_as_resolved": "17%"}}}, "atoms_in_the_cell": {"Al": 12, "Hf": 14, "O": 66, "Si": 10}, "density_g_per_cm3": 5.459, "youngs_modulus_gpa": 103.473, "mean_coordination": 5.083, "mean_bond_length_angstrom": 1.907, "formation_energy_ev_per_atom": -3.307, "static_dielectric_constant": 9.796, "refractive_index": 1.788, "tauc_gap_ev": 5.966, "bulk_modulus_gpa": 59.4, "shear_modulus_gpa": 42.769, "electronic_dielectric_constant": 3.131, "hse06_gap_between_levels_at_gamma_ev": 5.74, "failures": [], "structure_from_the_learned_potential": {"cubic_cell_side_angstrom": 10.914, "positions_angstrom": {"Al": [[4.303, 8.411, 0.434], [4.05, 3.053, 5.894], [4.099, 10.19, 4.877], [6.967, 9.797, 3.55], [9.647, 4.285, 0.547], [10.533, 2.39, 9.343], [4.421, 3.443, 2.948], [2.552, 5.799, 1.793], [10.739, 5.968, 3.152], [10.704, 3.341, 3.583], [6.283, 5.36, 4.681], [6.404, 2.207, 7.264]], "Hf": [[1.252, 0.78, 7.234], [3.22, 6.181, 7.467], [6.49, 8.025, 6.61], [10.759, 5.583, 6.192], [8.085, 0.226, 1.408], [2.149, 8.675, 2.528], [9.973, 8.494, 7.781], [1.636, 8.779, 5.611], [10.023, 8.185, 0.311], [3.949, 9.624, 8.04], [6.664, 1.754, 4.271], [1.516, 10.231, 10.188], [1.564, 2.747, 0.751], [4.045, 0.742, 1.569]], "O": [[9.501, 9.962, 0.889], [10.239, 4.487, 2.267], [2.637, 0.119, 8.618], [1.236, 1.367, 5.323], [2.874, 10.439, 6.231], [9.808, 2.431, 4.715], [2.146, 0.735, 0.565], [5.554, 4.413, 1.981], [8.233, 8.802, 6.881], [1.789, 4.668, 0.782], [3.337, 4.788, 8.881], [1.262, 6.755, 2.59], [9.591, 6.487, 4.479], [9.788, 5.998, 10.629], [3.227, 2.762, 4.342], [0.485, 4.75, 4.449], [3.36, 2.7, 1.677], [6.031, 8.906, 8.473], [5.034, 6.603, 4.685], [5.945, 3.848, 7.595], [9.343, 7.256, 2.177], [8.445, 8.225, 9.722], [7.423, 1.705, 0.212], [7.953, 4.505, 0.821], [5.267, 6.48, 7.746], [1.36, 3.025, 9.431], [0.237, 0.67, 9.301], [0.322, 9.956, 6.928], [7.498, 8.215, 4.163], [7.19, 10.348, 10.3], [4.946, 0.783, 10.735], [3.744, 4.829, 5.977], [7.39, 5.714, 3.293], [10.376, 2.081, 7.418], [3.402, 7.217, 1.333], [5.572, 3.762, 4.578], [2.972, 0.352, 3.518], [9.832, 6.386, 8.028], [1.038, 2.277, 2.867], [3.801, 9.652, 1.621], [0.098, 8.758, 9.495], [5.023, 9.231, 6.242], [2.385, 6.701, 5.444], [9.501, 3.913, 9.349], [9.326, 4.273, 6.519], [3.34, 5.118, 3.273], [0.772, 9.112, 3.917], [5.329, 1.782, 2.801], [5.239, 1.733, 6.041], [0.99, 8.956, 0.87], [2.794, 2.657, 7.242], [2.766, 8.108, 7.587], [6.71, 9.854, 1.853], [7.67, 3.08, 3.07], [6.383, 1.198, 8.596], [3.395, 9.063, 9.954], [7.063, 5.894, 6.215], [1.366, 4.932, 7.434], [3.297, 8.751, 4.24], [7.837, 2.088, 6.245], [5.719, 10.667, 4.357], [5.929, 8.022, 10.884], [10.448, 2.66, 0.311], [8.03, 0.363, 3.492], [0.167, 7.562, 6.371], [7.526, 5.613, 8.867]], "Si": [[7.127, 4.285, 2.133], [3.575, 5.887, 4.684], [6.43, 0.896, 10.144], [6.91, 8.787, 9.882], [6.471, 5.334, 7.689], [2.088, 1.63, 4.012], [9.134, 5.491, 9.185], [9.382, 2.683, 6.227], [8.415, 7.038, 3.497], [2.227, 3.771, 8.296]]}}, "structure_relaxed_by_dft": {"cubic_cell_side_angstrom": 10.816, "positions_angstrom": {"Al": [[4.317, 8.31, 0.458], [3.816, 2.974, 5.89], [4.126, 10.17, 4.856], [6.903, 9.827, 3.215], [9.634, 4.258, 0.547], [10.356, 2.302, 9.33], [4.413, 3.432, 2.91], [2.545, 5.695, 1.781], [10.668, 5.9, 3.144], [10.559, 3.271, 3.587], [6.38, 5.311, 4.658], [6.183, 2.044, 7.175]], "Hf": [[1.21, 0.793, 7.207], [3.176, 6.151, 7.454], [6.359, 7.895, 6.601], [10.575, 5.535, 6.164], [8.073, 0.705, 1.286], [2.153, 8.583, 2.558], [9.882, 8.426, 7.725], [1.693, 8.712, 5.632], [9.915, 8.193, 0.348], [4.035, 9.725, 8.006], [6.702, 1.732, 4.201], [1.557, 10.104, 10.124], [1.555, 2.595, 0.792], [4.195, 0.664, 1.605]], "O": [[9.136, 9.895, 0.973], [10.114, 4.421, 2.291], [2.599, 0.186, 8.581], [1.162, 1.421, 5.287], [2.879, 10.436, 6.207], [9.494, 2.44, 4.657], [2.175, 0.634, 0.653], [5.503, 4.336, 1.827], [8.143, 8.601, 6.747], [1.666, 4.554, 0.862], [3.255, 4.751, 8.888], [1.336, 6.659, 2.674], [9.471, 6.462, 4.457], [9.798, 6.013, 10.555], [3.135, 2.806, 4.286], [0.453, 4.661, 4.464], [3.345, 2.638, 1.666], [5.954, 8.664, 8.456], [5.129, 6.573, 4.723], [5.963, 3.682, 7.678], [9.432, 7.108, 2.121], [8.416, 8.166, 9.604], [7.322, 1.835, 10.536], [7.931, 4.585, 0.696], [5.21, 6.317, 7.711], [1.277, 2.961, 9.414], [0.198, 0.617, 9.28], [0.316, 9.87, 6.877], [7.406, 8.201, 3.664], [7.107, 10.287, 10.059], [4.8, 0.884, 10.562], [3.826, 4.751, 5.952], [7.415, 5.568, 3.202], [10.203, 2.005, 7.393], [3.352, 7.095, 1.226], [5.786, 3.724, 4.415], [2.98, 0.35, 3.526], [9.709, 6.336, 7.963], [0.968, 2.198, 2.847], [3.843, 9.489, 1.696], [0.146, 8.657, 9.433], [5.051, 9.27, 6.217], [2.46, 6.636, 5.445], [9.494, 3.911, 9.353], [9.161, 4.193, 6.546], [3.442, 5.106, 3.256], [0.788, 9.019, 3.946], [5.246, 1.824, 2.885], [5.067, 1.743, 5.878], [0.928, 8.94, 0.957], [2.673, 2.63, 7.242], [2.882, 8.106, 7.549], [6.353, 10.531, 1.668], [7.651, 2.778, 2.562], [5.832, 0.792, 8.29], [3.466, 9.053, 9.9], [7.056, 5.775, 6.233], [1.315, 4.89, 7.386], [3.329, 8.688, 4.259], [7.687, 1.93, 6.276], [5.759, 10.589, 4.275], [6.01, 8.011, 0.157], [10.234, 2.493, 0.406], [8.063, 0.372, 3.356], [0.25, 7.466, 6.389], [7.451, 5.572, 8.878]], "Si": [[7.071, 4.2, 1.945], [3.662, 5.848, 4.685], [6.234, 0.841, 9.869], [6.887, 8.698, 9.82], [6.436, 5.193, 7.691], [2.052, 1.609, 3.977], [9.059, 5.478, 9.172], [9.195, 2.615, 6.229], [8.373, 6.965, 3.34], [2.129, 3.76, 8.308]]}}, "run_times": ["melt and quench on the learned potential PET-MAD-S 1.6 (with VASP's single points, to correct its pressure), 6 runs (99 to 102 atoms): 6,050 to 8,520 s each on 4 vCPUs (AMD EPYC).", "r²SCAN+rVV10 relaxation in VASP, 6 runs (99 to 102 atoms): 312 to 884 s each on 16 vCPUs (AMD EPYC, Intel Xeon).", "r²SCAN response to a field in VASP, 4 runs (99 to 102 atoms): 658 to 1,421 s each on 16 vCPUs (AMD EPYC, Intel Xeon).", "r²SCAN+rVV10 force constants in VASP, 4 runs (99 to 102 atoms): 469 to 797 s each on 16 vCPUs (AMD EPYC, Intel Xeon).", "r²SCAN+rVV10 elastic constants in VASP, 6 runs (99 to 102 atoms): 694 to 1,452 s each on 16 vCPUs (AMD EPYC, Intel Xeon).", "HSE06 levels in VASP, 4 runs (99 to 102 atoms): 135 to 215 s each on 16 vCPUs (AMD EPYC, Intel Xeon).", "r²SCAN optical spectrum in VASP, 4 runs (99 to 102 atoms): 367 to 886 s each on 16 vCPUs (AMD EPYC, Intel Xeon)."]}